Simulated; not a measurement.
{"formula": "Hf4Fe4Si7", "space_group": "I4/mmm", "property": "relaxed structure and formation energy", "method": {"name": "r²SCAN", "program": "dft", "known_error": "On magnetic metals in our tests, it missed measured formation enthalpies by 0.08 eV per atom and volumes by 2% on average. Its competing phases and elements may have used one too. Put on one zero, their energies agreed within 0.13 meV per atom in nine of ten, but about one magnetic run in fifty ended in another state."}, "notes": ["A learned potential took the relaxation's first steps, and DFT finished it. No distortion of lower symmetry was looked for, except any that an order of spins or orbitals brings, so the crystal may be unstable against one.", "The values with spin–orbit coupling rest on a further run, with no atom moved and the spins started along c. All the others leave it out.", "The hull is built from a list of measured and predicted phases of these elements, in the same method. Most of those were relaxed by a learned potential and then loosely by DFT, which in a few left the potential's cell as it was.", "In our tests the cohesive energies of 22 transition metals missed by 0.4 eV per atom on average, and a compound carries its elements' errors in proportion.", "The states at the Fermi level are averaged over about 0.1 eV.", "A label such as Hf1 counts that element's sites, in the structure's order.", "The formation energy is relative to hcp Hf, ferromagnetic bcc Fe and diamond Si.", "Our list of phases has no other structure of this formula, so none was compared.", "r²SCAN puts the magnetic metals Cr, Fe and Co too low in energy beside many of their compounds, so one that has been made can seem unstable, most of all where that element is among its competing phases. In our tests, the formation energies of CoSb, Co₂P, Zr₂Co, HfCo₂, FeGe, FeSi and Cr₃Si lay about 0.1 to 0.2 eV per atom above measured ones, but those of Pt's alloys with Cr or Fe (CrPt₃, FePt, FePt₃ and Fe₃Pt) lay about as far below.", "r²SCAN can give a metal moments that are too large, or that the real one lacks, and can choose the wrong order."], "structure": {"cell": {"a": 13.011, "c": 4.953}, "sites": [["Hf", "8h", 0.3633, 0.3633, 0], ["Hf", "8i", 0.1961, 0, 0], ["Fe", "16k", 0.1483, 0.6483, 0.25], ["Si", "4e", 0, 0, 0.2493], ["Si", "8h", 0.2092, 0.2092, 0], ["Si", "8i", 0.4093, 0, 0], ["Si", "8j", 0.2024, 0.5, 0]], "relaxed_in": "r²SCAN", "before_relaxation": {"source": "a calculated one from the Materials Cloud three-dimensional crystals database, as copied in the data set Massive Atomic Diversity", "space_group": "I4/mmm", "cell": {"a": 12.83, "c": 4.976}, "sites": [["Hf", "8h", 0.3618, 0.3618, 0], ["Hf", "8i", 0.1958, 0, 0], ["Fe", "16k", 0.1486, 0.6486, 0.25], ["Si", "4e", 0, 0, 0.2502], ["Si", "8h", 0.2098, 0.2098, 0], ["Si", "8i", 0.4079, 0, 0], ["Si", "8j", 0.1997, 0.5, 0]]}}, "values": {"formation_energy_eV_per_atom": -0.636, "energy_above_hull_meV_per_atom": 0, "cohesive_energy_eV_per_atom": 5.76, "band_gap_eV": 0.0, "states_at_fermi_level_per_eV_per_atom": 0.35, "unenhanced_sommerfeld_coefficient_mJ_per_K2_per_mol_of_atoms": 0.82, "density_g_per_cm3": 8.98, "volume_Å3_per_atom": 13.97, "magnetic_order": "antiferromagnetic", "kind_of_order_is_decided_in_this_method": true, "net_moment_μB_per_formula_unit": 0.0, "formation_energy_with_spin_orbit_eV_per_atom": -0.637, "band_gap_with_spin_orbit_eV": 0.0, "states_at_fermi_level_with_spin_orbit_per_eV_per_atom": 0.35, "dimensions_of_bonding": 3, "is_polar": false, "nearest_neighbours_Å": {"Si–Si": 2.36, "Fe–Si": 2.37, "Hf–Si": 2.73}, "neighbours": {"Hf1 and Hf2": "7 Si at 2.73 to 2.84 Å, 4 Fe at 3.06 Å and 6 Hf (4 at 3.15 and 2 at 3.56 to 3.61 Å)", "Fe": "6 Si (2 at 2.37, 2 at 2.40 and 2 at 2.41 Å), 2 Fe at 2.48 Å and 4 Hf at 3.06 Å [distorted icosahedron]", "Si1": "2 Si at 2.47 and 2.48 Å (180° apart) and 8 Hf (4 at 2.81 and 4 at 2.83 Å)", "Si2": "4 Fe at 2.37 Å and 5 Hf (2 at 2.73, 2 at 2.81 and 1 at 2.84 Å)", "Si3": "5 Si (1 at 2.36, 2 at 2.87 and 2 at 2.89 Å), 4 Fe at 2.41 Å and 1 Hf at 2.77 Å", "Si4": "4 Fe at 2.40 Å, 4 Hf (2 at 2.75 and 2 at 2.81 Å) and 4 Si (2 at 2.87 and 2 at 2.89 Å) [distorted icosahedron]"}, "lowest_mixture_of_other_formulas": [{"formula": "HfFe2Si2", "space_group": "Pbcm", "share_of_atoms": 0.556, "formation_energy_eV_per_atom": -0.535, "structure_is_from": "the Materials Project"}, {"formula": "HfSi", "space_group": "Pnma", "share_of_atoms": 0.311, "formation_energy_eV_per_atom": -0.857, "structure_is_from": "the Materials Project"}, {"formula": "FeSi2", "space_group": "Cmce", "share_of_atoms": 0.133, "formation_energy_eV_per_atom": -0.284, "structure_is_from": "the Materials Project"}], "energy_above_that_mixture_meV_per_atom": -35}, "run_times": {"relaxation_and_ground_state": ["The learned potential PET-OMat, first guess at the structure, which DFT may not use (30 atoms): 12 s on 4 vCPUs (AMD EPYC).", "r²SCAN single point (30 atoms, 24 k-points, spin-polarised): 57 s on 4 vCPUs (AMD EPYC).", "r²SCAN single point, 18 runs: from 14 s (30 atoms, 135 k-points, light settings) to 2.6 min (60 atoms, 96 k-points, spin-polarised, light settings) on 16 vCPUs, summing to 18 min.", "r²SCAN relaxation, 5 runs: from 32 s (30 atoms, 96 k-points, 6 steps) to 2.6 min (60 atoms, 72 k-points, spin-polarised, 5 steps) on 16 vCPUs (AMD EPYC), summing to 7.4 min.", "r²SCAN single point, 12 runs (spin-polarised, light settings): from 2.0 min (60 atoms, 80 k-points) to 7.0 min (30 atoms, 135 k-points) on 16 vCPUs, summing to 48 min.", "r²SCAN single point, 9 runs (30 atoms, 135 k-points, spin-polarised, light settings): 6.3 to 30 min each on 32 vCPUs, summing to 2.0 h.", "r²SCAN single point, with its SCF unconverged, 9 runs (30 atoms, 135 k-points, spin-polarised, light settings): 5.8 to 22 min each on 16 vCPUs (AMD EPYC), summing to 2.0 h.", "r²SCAN relaxation (30 atoms, 96 k-points, spin-polarised, 7 steps): 8.7 min on 16 vCPUs (AMD EPYC).", "r²SCAN relaxation (30 atoms, 96 k-points, spin-polarised, 5 steps): 31 min on 32 vCPUs (AMD EPYC).", "r²SCAN relaxation, with its SCF unconverged (30 atoms, 96 k-points, spin-polarised): 13 min on 16 vCPUs (AMD EPYC).", "r²SCAN single point with band energies (60 atoms, 108 k-points, bands at 54 k-points, spin-polarised): 3.5 min on 16 vCPUs (AMD EPYC).", "r²SCAN single point with density of states (60 atoms, 32 k-points, 256-point k-mesh for the density of states, spin-polarised): 2.2 min on 16 vCPUs (AMD EPYC).", "r²SCAN+SOC single point with density of states (60 atoms, 32 k-points, 256-point k-mesh for the density of states): 1.8 h on 16 vCPUs (AMD EPYC).", "Together these used 168 vCPU-hours."]}}